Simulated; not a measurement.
{"formula": "SrAg5Te4", "space_group": "Immm", "property": "Bader charges", "method": {"name": "r²SCAN+rVV10, with Bader's analysis of the density", "program": "our DFT code", "known_error": "In our tests on over 100 crystals, our DFT code's and VASP's mean charges of an element differed by 0.01 e in the median, and by about 0.3 e at most, in perchlorates, where our DFT code's match a calculation with all the electrons."}, "notes": ["Sites are numbered by element in the order of the structure's list, and are given only where an element's atoms differ by 0.05 e or more.", "A Bader charge is not an oxidation state: in a salt it's usually smaller, and in an alloy it also counts how the atoms share the space.", "Our own script averages the atoms' charges, and gives any maximum of the density on a bond between two like atoms of a non-metal or metalloid to those atoms.", "Electrons between the atoms, as in an electride, count as an atom's unless the density has a maximum there.", "The values leave out spin–orbit coupling."], "structure": {"cell": {"a": 4.452, "b": 8.49, "c": 14.527}, "sites": [["Ag", "2a", 0, 0, 0], ["Ag", "8l", 0, 0.1893, 0.3168], ["Sr", "2d", 0.5, 0, 0.5], ["Te", "4h", 0, 0.284, 0.5], ["Te", "4j", 0.5, 0, 0.2642]], "relaxed_in": "r²SCAN+rVV10", "starting_structure": "a calculated one from the Alexandria database"}, "values": {"mean_charges_e": {"Ag": 0.16, "Sr": 1.45, "Te": -0.56}, "charges_of_unlike_sites_e": {"Ag1": 0.28, "Ag2": 0.13, "Te1": -0.64, "Te2": -0.48}, "mean_basin_volumes_Å3": {"Ag": 22.9, "Sr": 19.8, "Te": 35.1}}, "ground_state": {"method": "r²SCAN+rVV10", "program": "our DFT code", "energy_above_hull_meV_per_atom": 94, "magnetic_order": "none"}, "run_times": {"this_property": ["Our DFT code, r²SCAN+rVV10 single point with Bader charges (10 atoms, 432 k-points): 11 s on 16 vCPUs (AMD EPYC)."]}}